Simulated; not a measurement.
{"series": "The hop of an interstitial Ga in crystals with a gap, at the charge +3", "what_changes": "the host", "about": "These values are gathered from the members' own records, and the series may have further members that aren't given here. A pair of members is compared in the methods that have both. The methods disagree on it if two put it in opposite orders, each by more than any stated margin, and it's otherwise too close to tell if one is within that margin. Signs are counted likewise. A percentage is null where the mean size is within the margin. Agreement between methods doesn't show that they're right.", "quantities": [{"quantity": "the migration volume, in Å³", "methods_and_checks": ["Plane-wave PAW DFT, from supercells' stresses, with each method on its own lattice. This kind missed its check against measurements. The main methods missed five measured migration volumes, all small, by 93% of their mean size on average. Only one was in a host with a gap, germanium, where r²SCAN has the right sign but over twice the size. No saddle's anisotropy was checked. A migration volume can depend on the supercell's size, mostly in oxides and Ge. In r²SCAN a larger supercell changed 13 of 77 migration volumes by over 10% and 0.5 Å³, with a median of 19% among those. Ten of them were among the 32 in oxides, and two among the five in Ge."], "members": [{"member": "3C-SiC", "note": "In its lowest form the added Ga has taken a site of Si, and the atom between the sites is the Si that it ousted.", "r²SCAN": 1.9}, {"member": "4H-SiC", "note": "In its lowest form the added Ga has taken a site of Si, and the atom between the sites is the Si that it ousted."}, {"member": "anatase TiO2", "r²SCAN": 0.0}, {"member": "bixbyite In2O3"}, {"member": "bixbyite Sc2O3"}, {"member": "bixbyite Y2O3"}, {"member": "fluorite-type CaF2", "note": "The atom that moves most is Ca. In its lowest form the added Ga has taken a site of Ca, and the lattice nearby has made room for the Ca that it ousted. This volume probably depends on the supercell.", "r²SCAN": 14.7, "HSE06": 14.0, "PBEsol": 14.5}, {"member": "monoclinic ZrO2"}, {"member": "polar Hf0.5Zr0.5O2 with its cations ordered"}, {"member": "quartz-type GeO2"}, {"member": "rhombohedral LaAlO3"}, {"member": "rock-salt MgO", "note": "The atom that moves most is Mg."}, {"member": "rutile GeO2"}, {"member": "rutile SnO2"}, {"member": "wurtzite AlN", "note": "The atom that moves most is Al. In its lowest form the added Ga has taken a site of Al, and the lattice nearby has made room for the Al that it ousted."}, {"member": "wurtzite BeO", "note": "The atom that moves most is Be. In its lowest form the added Ga has taken a site of Be, and the lattice nearby has made room for the Be that it ousted."}, {"member": "zinc-blende InP", "r²SCAN": 9.7, "HSE06": 9.6, "PBEsol": 9.4}, {"member": "zinc-blende ZnS", "note": "The atom that moves most is Zn. In its lowest form the added Ga has taken a site of Zn, and the atom between the sites is the Zn that it ousted.", "r²SCAN": 2.9, "HSE06": 4.1, "PBEsol": 2.7}, {"member": "zinc-blende ZnSe", "note": "The atom that moves most is Zn. In its lowest form the added Ga has taken a site of Zn, and the atom between the sites is the Zn that it ousted.", "r²SCAN": 3.3, "HSE06": 5.0}, {"member": "zircon-type HfSiO4"}, {"member": "zircon-type ZrSiO4"}, {"member": "α-Al2O3", "note": "In its lowest form the added Ga has taken a site of Al, and the atom between the sites is the Al that it ousted.", "r²SCAN": 6.7, "HSE06": 6.8, "PBEsol": 6.7}, {"member": "α-quartz"}, {"member": "θ-Al2O3", "note": "The atom that moves most is Al. In its lowest form the added Ga has taken a site of Al, and the lattice nearby has made room for the Al that it ousted."}]}]}